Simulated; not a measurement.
{"formula": "RhPtAuIn", "space_group": "F-43m", "property": "relaxed structure and formation energy", "method": {"name": "r²SCAN", "program": "dft", "known_error": "On alloys and other crystals with few anions or none in our tests, it missed measured formation enthalpies by 0.05 eV per atom and volumes by 1.5% on average. Its competing phases and elements may have used any of our builds. Put on one zero, their energies agreed within 0.13 meV per atom in nine of ten, but about one magnetic run in fifty ended in another state."}, "notes": ["A learned potential took the relaxation's first steps, and DFT finished it. No distortion of lower symmetry was looked for, except any that an order of spins or orbitals brings, so the crystal may be unstable against one.", "The values with spin–orbit coupling rest on a further run, with no atom moved. All the others leave it out.", "The hull is built from a list of measured and predicted phases of these elements, in the same method. Most of those were relaxed by a learned potential and then loosely by DFT, which in a few left the potential's cell as it was.", "In our tests the cohesive energies of 22 transition metals missed by 0.4 eV per atom on average, and a compound carries its elements' errors in proportion.", "The states at the Fermi level are averaged over about 0.1 eV.", "The formation energy is relative to fcc Rh, fcc Pt, fcc Au and tetragonal In.", "Our list of phases has no other structure of this formula, so none was compared."], "values": {"formation_energy_eV_per_atom": -0.258, "energy_above_hull_meV_per_atom": 74, "cohesive_energy_eV_per_atom": 4.49, "band_gap_eV": 0.0, "states_at_fermi_level_per_eV_per_atom": 0.19, "unenhanced_sommerfeld_coefficient_mJ_per_K2_per_mol_of_atoms": 0.46, "density_g_per_cm3": 15.36, "volume_Å3_per_atom": 16.48, "magnetic_order": "none", "formation_energy_with_spin_orbit_eV_per_atom": -0.25, "band_gap_with_spin_orbit_eV": 0.0, "states_at_fermi_level_with_spin_orbit_per_eV_per_atom": 0.21, "dimensions_of_bonding": 3, "is_polar": false, "nearest_neighbours_Å": {"Pt–Au": 2.78, "Rh–Au": 2.78, "Rh–In": 2.78}, "neighbours": {"Rh": "4 Au at 2.78 Å, 4 In at 2.78 Å and 6 Pt at 3.21 Å", "Pt": "4 Au at 2.78 Å, 4 In at 2.78 Å and 6 Rh at 3.21 Å", "Au": "4 Pt at 2.78 Å, 4 Rh at 2.78 Å and 6 In at 3.21 Å", "In": "4 Rh at 2.78 Å, 4 Pt at 2.78 Å and 6 Au at 3.21 Å"}, "lowest_mixture_of_other_formulas": [{"formula": "Pt3In2", "space_group": "P6_3/mmc", "share_of_atoms": 0.417, "formation_energy_eV_per_atom": -0.583, "structure_is_from": "the Materials Project"}, {"formula": "Au", "share_of_atoms": 0.233}, {"formula": "Rh6AuIn5", "space_group": "Cmmm", "share_of_atoms": 0.2, "formation_energy_eV_per_atom": -0.443, "structure_is_from": "Alexandria"}, {"formula": "Rh", "share_of_atoms": 0.15}], "energy_above_that_mixture_meV_per_atom": 74}, "structure": {"cell": {"a": 6.413}, "sites": [["Rh", "4a", 0, 0, 0], ["Pt", "4b", 0.5, 0.5, 0.5], ["Au", "4c", 0.25, 0.25, 0.25], ["In", "4d", 0.75, 0.75, 0.75]], "relaxed_in": "r²SCAN", "before_relaxation": {"source": "a calculated one from the Alexandria database", "space_group": "F-43m", "cell": {"a": 6.474}, "sites": [["Rh", "4a", 0, 0, 0], ["Pt", "4b", 0.5, 0.5, 0.5], ["Au", "4c", 0.25, 0.25, 0.25], ["In", "4d", 0.75, 0.75, 0.75]]}}, "notes_on_the_results": {"notes": ["No lower state came from starting with parallel or opposed spins."]}, "run_times": {"relaxation_and_ground_state": ["The learned potential PET-MAD, first guess at the structure, which DFT may not use (4 atoms): 11 s on 4 vCPUs (AMD EPYC).", "r²SCAN single point, 7 runs: from 4 s (4 atoms, 8×8×8 k-mesh, light settings) to 21 s (8 atoms, 256 k-points, spin-polarised, light settings) on 4 vCPUs (Intel Xeon), summing to 76 s.", "r²SCAN relaxation, 2 runs (4 atoms, 4 steps): 10 s (8×8×8 k-mesh) and 21 s (15×15×15 k-mesh) on 4 vCPUs (Intel Xeon).", "r²SCAN single point with band energies (4 atoms, 9×9×9 k-mesh, bands at 132 k-points): 11 s on 4 vCPUs (Intel Xeon).", "r²SCAN single point with density of states (4 atoms, 13×13×13 k-mesh): 15 s on 4 vCPUs (Intel Xeon).", "r²SCAN+SOC single point with density of states (4 atoms, 13×13×13 k-mesh): 10 s on 16 vCPUs (AMD EPYC).", "Together these used 12 vCPU-minutes."]}}